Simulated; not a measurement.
{"formula": "SrAl2O(BO3)2", "space_group": "R-3c", "property": "large polarons", "method": {"name": "r²SCAN, by Fröhlich's model and Feynman's solution of it, from the band masses, the Born charges and the vibrations at Γ", "program": "dft", "known_error": "In our tests on six simple semiconductors and halides, the electrons' coupling lay within 20% of the value that follows from measurements in five (listed by Devreese, arXiv:cond-mat/0004497) and was half of it in CuCl (whose measured phonon we took from memory), and holes, edges of d or f bands and compounds of Pb, Bi or Po weren't tested."}, "notes": ["Masses are in electron masses, at the polar phonons' energy from each band edge, and α is the Fröhlich coupling. The model leaves out short-range forces, which can trap a carrier whatever its α.", "The remaining notes are on the crystal's structure and ground state.", "The gap in r²SCAN is typically 20 to 30% too narrow, by our tests."], "caution": "Some of these results are doubtful; see the notes after them.", "values": {"electron_frohlich_coupling": null, "electron_polaron_binding_meV": null, "electron_polaron_mass_m_e": null, "hole_frohlich_coupling": null, "hole_polaron_binding_meV": null, "hole_polaron_mass_m_e": null, "mean_longitudinal_polar_phonon_meV": null}, "structure": {"cell": {"a": 4.915, "c": 47.997}, "sites": [["Sr", "6b", 0, 0, 0], ["Al", "12c", 0, 0, 0.215], ["B", "12c", 0, 0, 0.1327], ["O", "6a", 0, 0, 0.25], ["O", "36f", 0.0293, 0.4229, 0.0327]], "relaxed_in": "r²SCAN", "starting_structure": "a measured one from the Crystallography Open Database"}, "ground_state": {"method": "r²SCAN", "program": "dft", "energy_above_hull_meV_per_atom": 22, "magnetic_order": "none"}, "notes_on_the_results": {"notes": ["A polar vibration is so soft that the coupling depends on small errors in the forces. The lowest polar one lies at 20 cm⁻¹, and its kinetic energy is 47% O, 31% Sr and 14% Al. Adding (2.5 meV)² to the square of each vibration's energy changes the coupling by more than our limit of 8%.", "ε∞ is 2.36 and ε₀ is too large to be sure of, and 1/ε∞ − 1/ε₀, as a mean over directions, is 0.274. The longitudinal polar modes that screen most lie between 3 and 173 meV. One mean stands for them only roughly. Of all this, only ε∞ counts as a value.", "Electrons, at Γ: the conductivity mass is 0.54, and α uses ⟨√m⟩² = 0.54. Summed over the polar modes, α is 4.68, and with a mean phonon of 38 meV the length √(ħ/2mω) is 13.6 Å. The polaron is bound by 192 meV, and its mass is 1.8. None of these numbers for the electrons counts as a value, since they rest on that soft vibration.", "Holes, at Γ: the conductivity mass is 5.7, and α uses ⟨√m⟩² = 6.3, over 2 bands. Summed over the polar modes, α is 16.38, and with a mean phonon of 38 meV the length √(ħ/2mω) is 4.0 Å. The polaron is bound by 1190 meV, and its mass is 27000. With the band's anisotropy, the coupling is taken to add to the polaron's mass as α = 22.62 would in a round band. The bands' mixing, which is left out, would make the polaron heavier. By direction and band, the masses run from about 2.0 to 35 or more, so one mass stands for them only roughly. The polaron's binding and mass are unsure, since so strongly coupled a carrier may well trap itself and hop, which a large polaron's model doesn't describe. None of these numbers for the holes counts as a value, since they rest on that soft vibration.", "The lowest vibration at Γ, at 20 cm⁻¹, is too near zero to tell whether the crystal would distort."]}, "run_times": {"this_property": ["r²SCAN DFPT Γ-point phonons, permittivity and Born charges with their ground state (24 atoms, 49 k-points, further k-points of its own for the field's response): 43 s on 16 vCPUs (AMD EPYC).", "r²SCAN single point with band energies (24 atoms, 49 k-points, bands at 56 k-points): 10 s on 16 vCPUs (AMD EPYC).", "r²SCAN single point with band energies, 2 runs (24 atoms, 49 k-points, bands at 12 k-points): 11 to 17 s each on 4 vCPUs (AMD EPYC).", "Together these used 16 vCPU-minutes."]}}